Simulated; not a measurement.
{"formula": "Ta2S", "space_group": "Pbcm", "property": "vacancy", "of": {"defect": "S vacancy", "site": ["S", "8e", 0.4126, 0.7334, 0.5982], "charge": 0}, "method": {"name": "r²SCAN supercell, relaxed in a fixed cell", "program": "dft", "known_error": "In 25 pure metals the vacancy's energy was 0.3 eV from the measured one on average and up to 1.1 eV off; no alloy or metallic compound was checked, and of magnetic compounds only two oxides, whose O vacancies were 0.3 and 0.9 eV too high."}, "notes": ["It is in a supercell of 72 atoms that repeats every 9.3 Å.", "In the compound the chemical potential of S is at most its element's, and wherever it is lower, the vacancy costs less by as much.", "An element's sites are numbered in the order in which the structure lists them.", "The values leave out spin–orbit coupling."], "values": {"formation_energy_with_its_atom_put_in_its_element_eV": 3.16, "the_same_with_no_atom_moved_eV": 3.48, "element_as": "orthorhombic S₈ (space group Fddd)", "change_of_net_moment_muB": 0.0}, "structure": {"cell": {"a": 7.387, "b": 5.616, "c": 15.252}, "sites": [["Ta", "4d", 0.0088, 0.1329, 0.25], ["Ta", "4d", 0.3498, 0.8718, 0.25], ["Ta", "8e", 0.0956, 0.6045, 0.5908], ["Ta", "8e", 0.2822, 0.1043, 0.6544], ["S", "4c", 0.1778, 0.25, 0], ["S", "8e", 0.4126, 0.7334, 0.5982]], "relaxed_in": "r²SCAN", "starting_structure": "a measured one from the Crystallography Open Database"}, "ground_state": {"method": "r²SCAN", "program": "dft", "energy_above_hull_meV_per_atom": 27, "magnetic_order": "none"}, "notes_on_the_results": {"notes": ["Of the sites that DFT relaxed, the cheapest is S2.", "Relaxing moves the nearest atoms: 4 Ta by 0.07 Å inwards on average.", "A learned potential (PET-OMat) gave DFT its first guesses, and found no other low minimum by pushing the atoms around this vacancy. Also relaxed: S1, 0.36 eV higher (its largest move is Ta's 0.14 Å). That comparison is only on the relaxation's coarser k-points.", "The remaining notes are on the crystal's structure and ground state.", "An estimate puts this formula's other structure higher. It rests on a stored DFT result in the DFT code's r²SCAN+rVV10, shifted by a fit to the scale of the DFT code's r²SCAN. Only the shift depends on a structure that a learned potential relaxed."]}, "run_times": {"this_property": ["The learned potential PET-OMat, relaxations of a supercell with a vacancy (71 atoms, 2 defect positions): 40 s on 16 vCPUs (Intel Xeon).", "r²SCAN relaxation in a fixed cell, 3 runs (16 k-points): from 84 s to 95 s (both of those: 71 atoms, 6 steps) on 16 vCPUs, summing to 4.4 min.", "r²SCAN single point, 8 runs: from 46 s (36 atoms, 288 k-points) to 6.4 min (71 atoms, 144 k-points) on 16 vCPUs (AMD EPYC), summing to 16 min.", "r²SCAN single point (36 atoms, 32 k-points): 36 s on 4 vCPUs (AMD EPYC).", "Together these used 5.7 vCPU-hours.", "Its runs, timed or not, include those on the perfect crystal, but not any shared ones behind its element's energy."]}}